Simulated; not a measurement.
{"film": "amorphous InGaZnO₄", "defect": "an oxygen vacancy", "method": "Plane-wave PAW DFT in VASP 6.6.1, with the potentials In_d, Ga_d_GW, Zn, O and H, at 450 eV, in a periodic amorphous cell of about 72 metal atoms, made self-consistent at the one k-point (¼, ¼, ¼). Each run begins with a rough one in PBEsol, which in a charged cell gives a BRMIX warning, as it starts from neutral atoms. Every run is a single point at a structure that r²SCAN relaxed in our DFT code, in a cell that a learned potential had quenched. A defect's structure is a minimum from a search about one site. It needn't be the lowest there, nor its charge the stable one. The cell has one defect for about 100 O, and a uniform background cancels any charge. Its O are matched to the perfect film's by the least movement, which also names any vacant site, and a distance from the defect is from the nearest of that site and its H. r²SCAN and LAK are meta-GGAs, and HSE06 is a screened hybrid. A quadrupole coupling, as NMR sees it, is C_Q = eQV_zz/h, where V_zz is the largest principal value in size of the electric field gradient at the nucleus, with the atoms at rest and no spin. η is that tensor's asymmetry, from 0 to 1, and near 1 the sign of C_Q means little. Q is 2.85783 for ²H, −25.58 for ¹⁷O, 772 for ¹¹⁵In, 107 for ⁷¹Ga and 122 for ⁶⁷Zn, in mb (Pyykkö, Mol. Phys. 116, 1328, 2018), the last good to 8%. The cores are frozen, so their polarisation is left out. The atoms described are any H, any hydroxyl's O, the nearest metal to any H on metal and, where electrons are trapped, the nearby metal or pair of metals whose spheres gain most s electrons in r²SCAN. Beside an H, those must also match the metals that hold the electrons in our DFT code. If that leaves no O or no metal, the most changed one is added, which is that within 4 Å whose 1s level the defect moves most, up or down. In, Ga and Zn count as bonded to O within 2.65, 2.35 and 2.5 Å, and to H within 2.45, 2.2 and 2.25, and H to O within 1.3.", "film's_making": "The film is modelled by 8 cubic, periodic and stoichiometric cells of 168 atoms, with no surface and no hydrogen of their own. A learned potential cooled each from a melt, at 10 K/ps from 1,900 to 700 K, at no pressure. r²SCAN relaxed the cells to zero pressure, though a cube keeps a shear stress of about 1 GPa, and aged them: it put a vacancy (neutral, and +2) or a proton at each O, or a hydride beside each metal atom, relaxed, undid that and relaxed again, and kept any form that was over 0.04 eV lower with no O–O or metal–metal bond. A wider search can still find lower ones. A sputtered or ALD film isn't made so, and its structure may differ.", "known_errors": "Against PySCF's r²SCAN with all electrons in 11 small molecules, the gradients at In, Ga and Zn were on average 10 to 12% too small with the usual potentials, and 2 to 4% with semicore ones, which free the next s and p shells. With either they were about 4% too small at O, and 3% too large at H. In four cells of amorphous InGaZnO₄, semicore potentials raised In's by 10%, Ga's by 9% and Zn's by 4%. No value here is corrected for that. In five defects' cells with the usual potentials, a cutoff of 600 eV or four k-points moved an element's in r²SCAN by under 1% on average. No larger cell was tried, and no second code has repeated a film.", "lab_check": "Against seven measured couplings of Zn, Ga and O in crystalline oxides and hydroxides, r²SCAN's median miss was 20%, which misses our bar of 15%, LAK's 20% and HSE06's 18%. r²SCAN's were 20 to 26% too small at three Ga, 43% at the one Zn, and up to 17% too large at three O. With semicore potentials, which we tried afterwards, its median miss was 18%. We found none at In or H, or in a film.", "series": "Quadrupole couplings: oxygen vacancies in amorphous InGaZnO₄", "cell": {"name": "cell 3, site 145", "atoms_with_no_defect": "In24 Ga24 Zn24 O96", "side_Å": 12.92, "film's_density_g/cm³": 5.84}, "charge": "+2", "metals_about_the_vacant_site_in_the_perfect_film": "Ga2Zn", "atoms_within_4_Å_of_the_defect_or_described_below,_by_their_numbers_in_this_cell,_xyz_in_Å": "the vacant site: 0.00 0.00 0.00; Ga 44: -1.05 -1.94 0.75; Zn 68: -1.02 2.36 0.20; O 134: -1.80 1.25 1.52; O 78: -2.63 -1.25 -0.11; O 158: 0.67 -2.51 1.38; O 83: 0.48 0.02 2.91; Ga 32: 1.76 1.11 2.18; O 122: 0.96 2.56 1.35; O 132: -1.38 -1.32 -2.55; O 163: -2.02 1.96 -1.56; Ga 35: -1.43 0.15 3.06; Zn 64: 0.36 -2.39 -2.37; O 104: -0.85 -3.23 -0.58; O 144: 3.16 0.73 1.03; O 90: 2.80 0.13 -1.93; O 108: -1.88 -1.57 2.37; O 106: 2.02 -2.43 -1.34; In 11: -3.00 0.06 -1.82; O 80: 0.87 2.02 -2.95; Ga 29: 2.02 -3.25 0.27; Ga 45: 1.84 0.52 -3.41", "nuclei": [{"nucleus": "¹⁷O of atom 90", "is": "the most changed O within 4 Å", "neighbours_(and_how_many_O_each_metal_has)": "Ga at 1.80 Å (4 O), Ga at 1.92 Å (5 O), In at 2.05 Å (6 O)", "from_the_defect_Å": 3.41, "in_the_perfect_film": "Ga at 1.82 Å (4 O), Ga at 1.86 Å (4 O), In at 2.06 Å (6 O)", "moved_from_there_Å": 0.2, "in_the_perfect_film_in_r²SCAN": {"C_Q_MHz": 4.59, "η": 0.21}, "C_Q_MHz": {"r²SCAN": 4.56, "LAK": 4.12, "HSE06": 4.76}, "η": {"r²SCAN": 0.23, "LAK": 0.24, "HSE06": 0.25}}, {"nucleus": "⁷¹Ga of atom 44", "is": "the most changed metal within 4 Å", "neighbours": "O at 1.86, 1.87, 1.92 and 1.93 Å; nearest metal Zn at 2.98 Å", "from_the_defect_Å": 2.33, "in_the_perfect_film": "O at 1.85, 1.91, 1.91, 2.05 and 2.12 Å; nearest metal Ga at 3.12 Å", "moved_from_there_Å": 0.47, "in_the_perfect_film_in_r²SCAN": {"C_Q_MHz": 16.5, "η": 0.44}, "C_Q_MHz": {"r²SCAN": 51.7, "LAK": 51.7, "HSE06": 53.3}, "η": {"r²SCAN": 0.28, "LAK": 0.29, "HSE06": 0.29}}], "other_atoms_within_4_Å": {"columns": "the atom (and its neighbours), its distance from the defect in Å, C_Q in MHz in the perfect film in r²SCAN, the same here in r²SCAN, LAK and HSE06, and η here in r²SCAN", "rows": ["Zn 68 (4 O, was 5 O) 2.58 -14.5 31.7 32.3 32.0 0.57", "O 134 (Ga2Zn, was InGa2Zn) 2.67 3.11 5.08 4.74 5.30 0.37", "O 78 (In3Ga) 2.92 -2.30 3.56 3.41 3.61 0.22", "O 158 (Ga3) 2.94 4.71 5.07 4.88 5.21 0.41", "O 83 (Ga2Zn) 2.95 5.26 5.75 5.37 5.90 0.56", "Ga 32 (4 O) 3.01 -14.8 15.8 16.0 16.5 0.93", "O 122 (InGaZn2) 3.05 -1.55 -1.24 1.11 -1.39 0.78", "O 132 (In2Zn2) 3.19 2.49 1.95 1.67 2.18 0.76", "O 163 (InGaZn2) 3.22 2.67 3.41 3.31 3.49 0.23", "Ga 35 (5 O) 3.38 -7.1 8.2 8.3 8.6 0.58", "Zn 64 (5 O) 3.39 10.5 -17.1 -17.4 -17.6 0.63", "O 104 (InGaZn2) 3.39 2.57 2.10 2.04 2.08 0.55", "O 144 (In2GaZn) 3.40 -3.37 -3.50 -3.29 -3.64 0.67", "O 108 (InGa2) 3.41 4.10 3.83 3.64 3.96 0.84", "O 106 (Ga2Zn) 3.44 6.21 6.03 5.60 6.24 0.18", "In 11 (6 O) 3.51 -178 188 187 198 0.56", "O 80 (GaZn2) 3.68 5.53 5.46 4.99 5.66 0.54", "Ga 29 (4 O) 3.83 10.7 12.1 12.2 12.7 0.84", "Ga 45 (4 O) 3.91 10.0 8.9 9.0 9.3 0.91"]}, "run_times": ["r²SCAN ground state, with core levels and field gradients, in VASP, 2 runs (167 to 168 atoms): 440 to 723 s each on 16 vCPUs (AMD EPYC).", "LAK ground state, with core levels and field gradients, in VASP (167 atoms): 551 s on 16 vCPUs (Intel Xeon).", "HSE06 ground state, with core levels and field gradients, in VASP (167 atoms): 3,380 s on 16 vCPUs (Intel Xeon)."]}